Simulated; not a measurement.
{"series": "The residual resistivity of PdSi (MnP type) as it loses its order", "what_changes": "the long-range chemical order, and lastly the lattice", "about": "These values are gathered from the members' own records, and the series may have further members that aren't given here. A pair of members is compared in the methods that have both. The methods disagree on it if two put it in opposite orders, each by more than any stated margin, and it's otherwise too close to tell if one is within that margin. Signs are counted likewise. A percentage is null where the mean size is within the margin. Agreement between methods doesn't show that they're right.", "quantities": [{"quantity": "the residual resistivity, in µΩ·cm", "methods_and_checks": [{"for": ["an order of 0.75"], "about": "The Kubo–Greenwood formula on plane-wave DFT in VASP, with our own extrapolation from an added scattering rate η to none, in three random supercells of about 200 sites, with their atoms at rest after relaxations by a learned potential and then PBEsol. The cells' scatter leaves a value unsure by several per cent or more, in all the methods alike, so close members' order is unsure. We didn't calculate whether a crystal would hold so much disorder. We compared about 680 of our results with about 3 defects for each 100 sites, in PBEsol, with the dilute limit by another method and program, which they needn't match exactly. In hosts with ample carriers, about 530 defects with no spin gave a median of 0.99 times that limit, with four fifths between 0.78 and 1.22 times, and all between 0.3 and 2.5. Another 70 weak scatterers, whose limit is under 5 µΩ·cm, gave 0.8 to 2.3 times, and 34 that were run with spin 0.2 to 1.9. In semimetals and other hosts with few carriers, 46 gave 0.1 to 3.3 times. That leaves out the cases that we call unresolved and ten whose guests lay in another place, and no larger amount was compared. The functionals share these errors, so their spread is no bound on them. This method narrowly passed its lab check on crystals. r²SCAN (or PBEsol, for three with moments) was off by a factor of 1.32 on average, where our limit for passing is 1.35, against the measured residual resistivities of 21 crystals with 2 to 26% of vacancies or solutes. It gave 0.6 to 1.3 times the measured value, but 3.5 times for one nitride whose perfect crystal is unstable. It put in the right order all ten pairs that differ only in amount, and whose measured values differ by over 20%. None had interstitials or exchanged atoms, and none was of NiAl, TiN, Ru, Mo, Rh or Ir."}, {"for": ["amorphous"], "about": "The Kubo–Greenwood formula on plane-wave DFT in VASP, with our own extrapolation from an added scattering rate η to none, in three glasses of about 140 atoms that a learned potential quenched, with their atoms at rest after relaxations by a learned potential and then PBEsol. The cells' scatter leaves a value unsure by several per cent or more, in all the methods alike, so close members' order is unsure. We haven't tested the size of the glass's cell, or the speed of its quench. This method missed its lab check on glasses. r²SCAN (or PBEsol, for one with moments) was off by a factor of 1.5 on average, where our limit for passing is 1.35, against the measured resistivities of 14 amorphous alloys of transition metals with Si, Al or N. It was too low for 12 of them, and sevenfold too low for the richest in Si. It also put two of Ti with Si in the wrong order, among three pairs that differ only in composition. All were of two elements, only one had N, and none had Cu, Ru, Rh, Ir, B, C, O or two transition metals."}], "members": [{"member": "an order of 0.75", "note": "A cell changed its shape by 5%, which a film's surroundings might not allow.", "r²SCAN": 149.0, "PBEsol": 143.0, "LDA": 142.0}, {"member": "amorphous", "r²SCAN": 158.0, "PBEsol": 154.0, "LDA": 153.0}], "agreement": {"margin": 2.0, "all methods": {"on_each_member's_sign": {"agree": 2, "disagree": 0}, "on_each_pair's_order": {"agree": 1, "disagree": 0}}, "PBEsol against r²SCAN": {"on_each_member's_sign": {"agree": 2, "disagree": 0}, "on_each_pair's_order": {"agree": 1, "disagree": 0}, "mean_difference": -5.0, "mean_absolute_difference_as_percent_of_the_mean_size": 3.3, "mean_absolute_difference_in_changes_between_members_as_percent_of_their_mean_size": 22.2}, "LDA against r²SCAN": {"on_each_member's_sign": {"agree": 2, "disagree": 0}, "on_each_pair's_order": {"agree": 1, "disagree": 0}, "mean_difference": -6.0, "mean_absolute_difference_as_percent_of_the_mean_size": 3.9, "mean_absolute_difference_in_changes_between_members_as_percent_of_their_mean_size": 22.2}}}]}